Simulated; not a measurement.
{"formula": "Ba2LaNpS6", "space_group": "P2_1/c", "property": "magnetic ground state among collinear orders", "method": {"name": "r²SCAN+rVV10", "program": "dft", "known_error": "On compounds of Ce, Yb and the actinides in our tests, it told rightly whether a magnet has a net moment or is an antiferromagnet in 29 of 41, and gave moments to 30 of 43 that have no magnetic order."}, "notes": ["The moments are spins alone, and a site's is that within a sphere whose radius is about 0.4 of its atom's shortest bond.", "A label such as S1 counts that element's sites, in the structure's order.", "The values with spin–orbit coupling rest on a further run, with no atom moved and the spins started along c. All the others leave it out. A small change in an actinide's spin doesn't show that the coupling matters little.", "A partly filled 5f shell has several states in r²SCAN, and a calculation can end in one that is up to 0.1 eV per atom above the lowest, with another gap and another ranking of the magnetic orders.", "The moments on neptunium are the spins alone, without the orbital moment, which opposes the spin and is usually as large or larger. The real moments on neptunium, and their order, may be quite different, or they may vanish.", "r²SCAN puts the filled 5f levels of neptunium too high and the empty ones too low, so the real gap may be much wider than r²SCAN's."], "caution": "Some of these results are doubtful; see the notes after them.", "structure": {"cell": {"a": 7.263, "b": 7.569, "c": 12.639, "beta": 124.58}, "sites": [["Ba", "4e", 0.2698, 0.0661, 0.7506], ["La", "2a", 0, 0, 0], ["Np", "2d", 0.5, 0, 0.5], ["S", "4e", 0.1632, 0.0278, 0.2619], ["S", "4e", 0.2584, 0.6886, 0.049], ["S", "4e", 0.3656, 0.2121, 0.0528]], "relaxed_in": "r²SCAN+rVV10", "starting_structure": "a calculated one from the Alexandria database"}, "values": {"magnetic_order": "antiferromagnetic", "kind_of_order_is_decided_in_this_method": true, "net_moment_μB_per_formula_unit": 0.0, "site_moments_μB": {"Np": [2.32, -2.32], "S1": [0.07, -0.07], "S2": [0.07, -0.07], "S3": [0.06, -0.06]}, "with_spin_orbit": {"sizes_of_spin_moments_μB": {"Np": 2.13}}, "without_it_on_the_same_k_points": {"sizes_of_spin_moments_μB": {"Np": 2.32}}, "list_of_orders": [{"order": "the ground state's order (spins opposed in all of the Np–Np pairs at 7.26 Å, none at 7.37 Å and all at 7.41 Å)", "energy_meV_per_magnetic_atom": -3.4}, {"order": "spins opposed in all of the Np–Np pairs at 7.26 Å, all at 7.37 Å and none at 7.41 Å", "energy_meV_per_magnetic_atom": -1.0}, {"order": "spins opposed in none of the Np–Np pairs at 7.26 Å, half at 7.37 Å and half at 7.41 Å", "energy_meV_per_magnetic_atom": -0.4}, {"order": "parallel spins", "energy_meV_per_magnetic_atom": 0}]}, "ground_state": {"method": "r²SCAN+rVV10", "program": "dft", "energy_above_hull_meV_per_atom": 77}, "notes_on_the_results": {"notes": ["By their coarse meshes of k-points, the list's energies can be several meV off.", "Spins are opposed in all of the Np–Np pairs at 7.26 Å and in none at 7.37 Å. The spins form alternating (100) layers, 6.0 Å apart. With its spins parallel, the net moment is 2.00 μB per formula unit, which counts the spin outside the spheres too.", "This is the lowest state found from seven collinear starts. The list's distances and energies, per Np, are from rougher runs with fewer k-points, on the structure relaxed from parallel spins. With the full k-points, and relaxed only where that promised a gain, this state lies 3.4 meV per Np below parallel spins. Relaxing this order promised next to no gain, so its structure is the one to which the parallel start relaxed. The list leaves out further states, from +0.7 up."]}}